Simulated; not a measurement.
{"formula": "Sr2NiF8", "space_group": "C2/m", "property": "spin–orbit splittings at the band edges", "method": {"name": "r²SCAN with spin–orbit coupling", "program": "dft", "known_error": "In our tests on 11 semiconductors with no atom heavier than tellurium, r²SCAN's split-off energies were typically 5% under the measured ones (in Carrier and Wei, arXiv:cond-mat/0403409), while its gaps are usually too narrow, and its spin splittings have had only one test against measurement (Sakano et al., arXiv:1205.3005)."}, "notes": ["The bands, and so the gap, were made self-consistent with spin–orbit coupling, with no atom moved.", "The crystal has an inversion, which with time reversal keeps every level twofold, so no band's spins are split.", "Coordinates of k are in the reciprocal axes of the conventional cell.", "The remaining notes are on the crystal's structure and ground state.", "In a compound of low-spin Fe, Co or Ni without moments, the gap in r²SCAN+U can be too wide as well as too narrow."], "values": {"r²SCAN_gap_without_the_coupling_eV": 1.57, "r²SCAN_gap_with_the_coupling_eV": 1.57, "valence_top_at": "Γ", "conduction_bottom_at": "near k = (0.02, 0.58, 0.4)", "valence_spin_splitting_meV": 0, "valence_spin_splitting_coefficient_α_eV_Å": 0, "conduction_spin_splitting_meV": 0, "conduction_spin_splitting_coefficient_α_eV_Å": 0}, "structure": {"cell": {"a": 9.806, "b": 7.458, "c": 4.65, "beta": 109.89}, "sites": [["Sr", "4i", 0.3352, 0, 0.6445], ["Ni", "2a", 0, 0, 0], ["F", "4i", 0.11, 0, 0.7706], ["F", "4i", 0.4072, 0, 0.1943], ["F", "8j", 0.1161, 0.1668, 0.2375]], "relaxed_in": "r²SCAN+U (U = 2.4 eV on Ni)", "starting_structure": "a calculated one from the Alexandria database"}, "ground_state": {"method": "r²SCAN+U", "program": "dft", "energy_above_hull_meV_per_atom": 52, "magnetic_order": "none"}, "notes_on_the_results": {"notes": ["Without the coupling, neither edge is a threefold level that lies clear of the other bands, so no split-off energy is given."]}, "run_times": {"this_property": ["r²SCAN single point, 2 runs (11 atoms): 7 s (60 k-points) and 17 s (256 k-points) on 4 vCPUs (Intel Xeon).", "r²SCAN single point with band energies, 3 runs (11 atoms, 60 k-points): from 9 s (bands at 8 k-points) to 14 s (bands at 111 k-points) on 4 vCPUs (Intel Xeon), summing to 33 s.", "r²SCAN+SOC single point with band energies (11 atoms, 60 k-points, with a search for the band edges over many further k-points): 15 s on 16 vCPUs (Intel Xeon).", "Together these used 7.8 vCPU-minutes."]}}